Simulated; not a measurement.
{"formula": "C18H14ClP", "space_group": "P-1", "property": "electric field gradients and quadrupole couplings", "method": {"name": "r²SCAN+rVV10", "program": "dft", "known_error": "In our tests on 74 crystals, 83 quadrupole couplings of various elements lay typically 10% from the measured ones, and within 25% four times in five, though small ones can be far off."}, "notes": ["The gradients are for atoms at rest. Vzz is the tensor's principal value of largest size. A coupling is the size of eQVzz/h, for the isotope's tabulated quadrupole moment Q (Stone, IAEA, INDC(NDS)-0833, 2021). A site's number counts its element's sites in the structure's order.", "Our tests had no ²H. Where water or a CH₃, NH₃ or NH₄ group turns, a measured coupling is an average, and can be far smaller.", "The remaining notes are on the crystal's structure and ground state.", "In a crystal of molecules, the gap in r²SCAN+rVV10 was typically 35 to 45% narrower than by G₀W₀ in our tests."], "caution": "Some of these results are doubtful; see the notes after them.", "values": {"sites": {"C1": {"Vzz_1e21_V_per_m2": 3.02, "asymmetry": 0.08}, "C2": {"Vzz_1e21_V_per_m2": 2.35, "asymmetry": 0.56}, "C3": {"Vzz_1e21_V_per_m2": 3.15, "asymmetry": 0.08}, "C4": {"Vzz_1e21_V_per_m2": 3.17, "asymmetry": 0.11}, "C5": {"Vzz_1e21_V_per_m2": 3.18, "asymmetry": 0.06}, "C6": {"Vzz_1e21_V_per_m2": 2.97, "asymmetry": 0.14}, "C7": {"Vzz_1e21_V_per_m2": 2.88, "asymmetry": 0.21}, "C8": {"Vzz_1e21_V_per_m2": 2.03, "asymmetry": 0.37}, "C9": {"Vzz_1e21_V_per_m2": 2.58, "asymmetry": 0.38}, "C10": {"Vzz_1e21_V_per_m2": 2.86, "asymmetry": 0.13}, "C11": {"Vzz_1e21_V_per_m2": 2.98, "asymmetry": 0.09}, "C12": {"Vzz_1e21_V_per_m2": 2.92, "asymmetry": 0.11}, "C13": {"Vzz_1e21_V_per_m2": -3.46, "asymmetry": 0.81}, "C14": {"Vzz_1e21_V_per_m2": 3.11, "asymmetry": 0.06}, "C15": {"Vzz_1e21_V_per_m2": 3.09, "asymmetry": 0.12}, "C16": {"Vzz_1e21_V_per_m2": 3.22, "asymmetry": 0.06}, "C17": {"Vzz_1e21_V_per_m2": 3.02, "asymmetry": 0.12}, "C18": {"Vzz_1e21_V_per_m2": 2.71, "asymmetry": 0.3}, "H1": {"Vzz_1e21_V_per_m2": 2.85, "asymmetry": 0.06, "isotope": "2H", "quadrupole_coupling_size_MHz": 0.197, "highest_NQR_line_MHz": 0.15}, "H2": {"Vzz_1e21_V_per_m2": 2.85, "asymmetry": 0.07, "isotope": "2H", "quadrupole_coupling_size_MHz": 0.197, "highest_NQR_line_MHz": 0.151}, "H3": {"Vzz_1e21_V_per_m2": 2.83, "asymmetry": 0.05, "isotope": "2H", "quadrupole_coupling_size_MHz": 0.196, "highest_NQR_line_MHz": 0.149}, "H4": {"Vzz_1e21_V_per_m2": 2.9, "asymmetry": 0.05, "isotope": "2H", "quadrupole_coupling_size_MHz": 0.201, "highest_NQR_line_MHz": 0.153}, "H5": {"Vzz_1e21_V_per_m2": 2.84, "asymmetry": 0.06, "isotope": "2H", "quadrupole_coupling_size_MHz": 0.196, "highest_NQR_line_MHz": 0.15}, "H6": {"Vzz_1e21_V_per_m2": 2.85, "asymmetry": 0.05, "isotope": "2H", "quadrupole_coupling_size_MHz": 0.197, "highest_NQR_line_MHz": 0.151}, "H7": {"Vzz_1e21_V_per_m2": 2.82, "asymmetry": 0.07, "isotope": "2H", "quadrupole_coupling_size_MHz": 0.195, "highest_NQR_line_MHz": 0.15}, "H8": {"Vzz_1e21_V_per_m2": 2.85, "asymmetry": 0.06, "isotope": "2H", "quadrupole_coupling_size_MHz": 0.197, "highest_NQR_line_MHz": 0.151}, "H9": {"Vzz_1e21_V_per_m2": 2.88, "asymmetry": 0.06, "isotope": "2H", "quadrupole_coupling_size_MHz": 0.199, "highest_NQR_line_MHz": 0.153}, "H10": {"Vzz_1e21_V_per_m2": 2.88, "asymmetry": 0.06, "isotope": "2H", "quadrupole_coupling_size_MHz": 0.199, "highest_NQR_line_MHz": 0.152}, "H11": {"Vzz_1e21_V_per_m2": 2.85, "asymmetry": 0.07, "isotope": "2H", "quadrupole_coupling_size_MHz": 0.197, "highest_NQR_line_MHz": 0.151}, "H12": {"Vzz_1e21_V_per_m2": 2.86, "asymmetry": 0.05, "isotope": "2H", "quadrupole_coupling_size_MHz": 0.198, "highest_NQR_line_MHz": 0.151}, "H13": {"Vzz_1e21_V_per_m2": 2.85, "asymmetry": 0.06, "isotope": "2H", "quadrupole_coupling_size_MHz": 0.197, "highest_NQR_line_MHz": 0.151}, "H14": {"Vzz_1e21_V_per_m2": 2.85, "asymmetry": 0.06, "isotope": "2H", "quadrupole_coupling_size_MHz": 0.197, "highest_NQR_line_MHz": 0.151}, "P": {"Vzz_1e21_V_per_m2": -12.8, "asymmetry": 0.08}, "Cl": {"Vzz_1e21_V_per_m2": 34.1, "asymmetry": 0.12, "Vzz_axis": "towards a neighbouring C", "isotope": "35Cl", "quadrupole_coupling_size_MHz": 67.3, "highest_NQR_line_MHz": 33.7}}}, "structure": {"cell": {"a": 8.298, "b": 10.208, "c": 10.25, "alpha": 111.77, "beta": 99.22, "gamma": 111.54}, "sites": [["C", "2i", 0.0054, 0.0285, 0.2533], ["C", "2i", 0.0191, 0.8006, 0.2665], ["C", "2i", 0.0383, 0.0819, 0.6926], ["C", "2i", 0.1045, 0.0202, 0.1559], ["C", "2i", 0.1157, 0.7917, 0.1663], ["C", "2i", 0.1565, 0.9, 0.1102], ["C", "2i", 0.1765, 0.4958, 0.268], ["C", "2i", 0.1766, 0.6361, 0.3626], ["C", "2i", 0.2121, 0.5206, 0.7971], ["C", "2i", 0.2797, 0.6463, 0.7622], ["C", "2i", 0.3042, 0.5412, 0.9354], ["C", "2i", 0.3362, 0.4788, 0.2852], ["C", "2i", 0.3446, 0.7579, 0.4742], ["C", "2i", 0.4344, 0.7889, 0.8633], ["C", "2i", 0.4603, 0.6842, 0.0366], ["C", "2i", 0.5004, 0.6023, 0.3979], ["C", "2i", 0.4741, 0.1921, -0.0007], ["C", "2i", 0.5055, 0.7436, 0.4926], ["H", "2i", 0.0343, 0.8775, 0.7096], ["H", "2i", 0.0494, 0.3993, 0.1791], ["H", "2i", 0.114, 0.0746, 0.6154], ["H", "2i", 0.1415, 0.1073, 0.1153], ["H", "2i", 0.1612, 0.7012, 0.1333], ["H", "2i", 0.2314, 0.8914, 0.0325], ["H", "2i", 0.2119, 0.6311, 0.6538], ["H", "2i", 0.2553, 0.4454, 0.9647], ["H", "2i", 0.3339, 0.3698, 0.2101], ["H", "2i", 0.3518, 0.0814, 0.9208], ["H", "2i", 0.3678, 0.1582, 0.4199], ["H", "2i", 0.3749, 0.4103, 0.5869], ["H", "2i", 0.4845, 0.8842, 0.8336], ["H", "2i", 0.4699, 0.3021, 0.8566], ["P", "2i", 0.0266, 0.3309, 0.6469], ["Cl", "2i", 0.3569, 0.9368, 0.5965]], "relaxed_in": "r²SCAN+rVV10", "starting_structure": "a measured one from the Crystallography Open Database"}, "ground_state": {"method": "r²SCAN+rVV10", "program": "dft", "energy_above_hull_meV_per_atom": 200, "magnetic_order": "none"}, "notes_on_the_results": {"notes": ["By Löwdin's projections, Cl's p orbital along the axis of Vzz holds 1.29 electrons, and the two across it 1.93 each on average. These counts move charge from anions to cations, so they compare only between sites with like neighbours, and to about 0.03 electron. In our tests such counts followed large changes of a gradient, but not always those of about 10%.", "Where the asymmetry is near 1, Vzz's sign and axis say little.", "The remaining notes are on the crystal's structure and ground state.", "Its volume ends 8% smaller than in the measured structure from which it began. The calculation leaves out thermal and zero-point expansion."]}, "run_times": {"this_property": ["r²SCAN+rVV10 single point with electric field gradients (68 atoms, 64 k-points): 59 s on 16 vCPUs (Intel Xeon).", "r²SCAN+rVV10 single point (68 atoms, 64 k-points): 1.9 min on 16 vCPUs (Intel Xeon).", "Together these used 46 vCPU-minutes."]}}